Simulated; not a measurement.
{"formula": "Ca7TiN6", "space_group": "Ibam", "property": "refractive index and optical absorption", "method": {"name": "r²SCAN by independent particles, moved to HSE06's gap, without excitons, local fields, phonons or spin–orbit coupling", "program": "dft", "known_error": "In our tests on 54 crystals with direct gaps over 1.2 eV, it missed the refractive index measured below the gap by 3% on average, while Abbe numbers were about a quarter too high, and absorption near the edge was often only half the measured."}, "notes": ["The onsets share the error of HSE06's gap. In our tests on 150 semiconductors to which it gave 1 to 4 eV, HSE06 missed the measured gap by 0.3 eV on average, and was up to about 1 eV too narrow in ionic ones.", "The remaining notes are on the crystal's structure and ground state.", "The gap in r²SCAN is typically 20 to 30% too narrow, by our tests."], "structure": {"cell": {"a": 6.293, "b": 11.444, "c": 12.722}, "sites": [["Ca", "4a", 0, 0, 0.25], ["Ca", "8j", 0.2212, 0.0454, 0], ["Ca", "16k", 0.1264, 0.2779, 0.1258], ["Ti", "4b", 0.5, 0, 0.25], ["N", "8j", 0.1115, 0.8429, 0], ["N", "16k", 0.189, 0.3948, 0.3236]], "relaxed_in": "r²SCAN", "starting_structure": "a calculated one from the Materials Project"}, "values": {"refractive_index_at_long_wavelengths": 2.35, "electronic_permittivity": 5.53, "refractive_index_at_589_nm": 2.53, "refractive_index_at_589_nm_by_polarisation": {"along a": 2.56, "along b": 2.54, "along c": 2.48}, "birefringence_at_long_wavelengths": 0.07, "birefringence_at_589_nm": 0.085, "abbe_number": null, "onset_of_direct_absorption_at_1_per_μm_eV": 2.7, "onset_above_band_gap_eV": 0.5, "onset_of_direct_absorption_at_10_per_μm_eV": 3.3, "direct_absorption_at_589_nm_per_μm": 0, "efficiency_of_an_ideal_solar_cell_0.5_μm_thick_by_direct_absorption_percent": 7.3}, "ground_state": {"method": "r²SCAN", "program": "dft", "energy_above_hull_meV_per_atom": 27, "magnetic_order": "none"}, "notes_on_the_results": {"notes": ["Every transition is moved up by 0.52 eV, which makes the least direct gap 2.51 eV, as in HSE06. The band gap in HSE06 is 2.19 eV, and without phonons nothing is absorbed between the two.", "The transition across r²SCAN's least direct gap, at Γ, is weak: its Kane energy 2|p|²/m is 0.05 eV, as a mean over polarisations (0.15 along a, 0.00 along b and 0.00 along c). That is summed over the 2 transitions within about 0.03 eV of the lowest. The first transition at that point whose mean Kane energy is 1 eV or more lies 0.69 eV higher.", "Some polarisation reaches 1 per μm at 2.67 eV, and at 2.76 eV all of them do, a spread of 0.09 eV. By axis, it is first reached at 2.76 eV along a, 2.70 eV along b and 2.68 eV along c.", "Up to 10 eV, the mean ε₂, smoothed by 0.1 eV, has peaks of 7.8 at 4.6 eV and 4.7 at 8.7 eV.", "The mean index rises by 0.1857 from 656 to 486 nm, for an Abbe number of 8.2, which doesn't count, since the crystal absorbs at or near those wavelengths.", "Sunlight (AM1.5G) offers 10.7 mA/cm² above the band gap of 2.19 eV, of which a film 500 nm thick on a mirror, with no reflection at its front, absorbs 4.3 by direct transitions. With only the radiative loss of a perfect absorber with that gap, a film's efficiency would be 7.3%. With so indirect a gap a real film also absorbs with a phonon's help, as silicon does, and could be far more efficient."]}, "run_times": {"this_property": ["HSE06 single point with band energies (28 atoms, 24 k-points, bands at 1 k-point): 30 s on 16 vCPUs (AMD EPYC).", "r²SCAN single point with independent-particle optics (28 atoms, 45 k-points, 285 bands, k·p interpolation between the k-points): 2.6 min on 4 vCPUs (AMD EPYC).", "r²SCAN single point with independent-particle optics (28 atoms, 45 k-points, 1 k-point for the optics, 122 empty bands): 47 s on 4 vCPUs (AMD EPYC).", "Together these used 22 vCPU-minutes."]}}